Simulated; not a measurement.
{"formula": "Ca3Au4Sn2", "space_group": "C2/m", "property": "Mössbauer parameters", "of": {"nucleus": "119Sn"}, "method": {"name": "r²SCAN", "program": "dft", "known_error": "In our tests its isomer shifts missed 27 measured ones by 0.12 mm/s on average, and its splittings were typically a quarter off, and too large for tin(II)."}, "notes": ["The parameters are for atoms at rest. Velocities are for the γ ray of 23.87 keV. The splitting has the sign of eQVzz, for the excited level's tabulated quadrupole moment Q of −132 mb (Stone, IAEA, INDC(NDS)-0833, 2021).", "The isomer shift is against CaSnO₃ or SnO₂, from the density at the nucleus by a straight line that is fitted to the measured shifts of 27 sites. How well it ranks similar crystals hasn't been tested.", "Spin–orbit coupling is left out, which can move the gradients at and beside Au and Sn. In our tests it moved some heavy elements' by next to nothing, and Bi's in Bi₂Se₃ by over half."], "values": {"sites": {"Sn": {"isomer_shift_mm_per_s": 1.94, "quadrupole_splitting_mm_per_s": -1.52, "Vzz_1e21_V_per_m2": 18.2, "asymmetry": 0.24, "Vzz_axis": "at 86° to its shortest bond (to Au)"}}}, "structure": {"cell": {"a": 11.163, "b": 4.666, "c": 9.048, "beta": 115.48}, "sites": [["Ca", "2a", 0, 0, 0], ["Ca", "4i", 0.3567, 0, 0.3091], ["Au", "4i", 0.0824, 0, 0.4165], ["Au", "4i", 0.2792, 0, 0.9382], ["Sn", "4i", 0.3497, 0, 0.6829]], "relaxed_in": "r²SCAN", "starting_structure": "a calculated one from the Alexandria database"}, "ground_state": {"method": "r²SCAN", "program": "dft", "energy_above_hull_meV_per_atom": 32, "magnetic_order": "none"}, "notes_on_the_results": {"notes": ["By Löwdin's projections, Sn's valence shell holds 1.53 s and 3.23 p electrons, of which the p orbital along the axis of Vzz holds 0.95 electrons, and the two across it 1.14 each on average. These counts move charge from anions to cations, so they compare only between sites with like neighbours, and to about 0.03 electron. In our tests an imbalance of under 0.2 electron followed the gradient poorly. In a few test crystals an s electron was worth about +3.6 mm/s of shift, and a p electron −0.4."]}, "run_times": {"this_property": ["r²SCAN single point with electric field gradients, 2 runs (9 atoms): 27 s (980 k-points) and 28 s (1,920 k-points) on 16 vCPUs (AMD EPYC).", "r²SCAN single point (9 atoms, 432 k-points): 18 s on 16 vCPUs (AMD EPYC).", "Together these used 19 vCPU-minutes."]}}